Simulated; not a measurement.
{"formula": "BaNb2O6", "space_group": "C222_1", "property": "surface energy and band edges", "of": {"face": "(1 1 0)", "termination": "NbO2, with BaNbO3 at 0.29 Å beneath it as cut"}, "method": {"name": "r²SCAN on a slab", "program": "dft", "known_error": "In our r²SCAN tests on ten faces, ionisation energies were 0.8 eV too low on average and up to 1.7 (MgO and ZnO), and seven faces' affinities 0.4 eV off on average and up to 1.2; the surface energy is untested."}, "notes": ["The band edges are the crystal's own, and leave out the face's states in the gap.", "The cut breaks 10.6 Nb–O (1.84 to 2.16 Å) and 8.0 Ba–O (2.77 to 3.09 Å) bonds per nm², for the two new faces together.", "The slab is bare and stoichiometric. A learned potential (PET-OMat) chose its cut and starting positions, from which r²SCAN relaxed it, with its middle held. A reconstruction may have been missed.", "The remaining notes are on the crystal's structure and ground state.", "A real form can lie above another if it is made at high pressure or temperature. DFT can also misrank two forms, as r²SCAN puts rutile above anatase, and hcp Co above bcc.", "In a wide-gap oxide of Ti, V, Nb, Ta, Mo or W, the gap in r²SCAN is typically 0 to 15% below the measured edge of absorption, by our tests."], "caution": "Some of these results are doubtful; see the notes after them.", "values": {"surface_energy_J_per_m2": 1.09, "ionisation_energy_eV": 8.15, "electron_affinity_eV": 4.71, "gap_at_face_eV": 2.74, "filled_surface_states_above_valence_top_eV": 0.7, "tensile_surface_stress_averaged_over_directions_N_per_m": -0.4, "outer_atoms_move_out_from_slab_middle_A": {"Nb": -0.37, "O": {"least": 0.98, "greatest": 1.09}}}, "structure": {"cell": {"a": 7.821, "b": 12.28, "c": 10.34}, "sites": [["Ba", "4b", 0, 0.0735, 0.25], ["Ba", "4b", 0, 0.6304, 0.25], ["Nb", "8c", 0.2284, 0.3617, 0.0722], ["Nb", "8c", 0.2318, 0.1431, 0.9228], ["O", "4a", 0.1979, 0, 0], ["O", "4a", 0.8089, 0, 0], ["O", "8c", -0.0003, 0.3799, 0.4649], ["O", "8c", -0.0021, 0.1589, 0.6146], ["O", "8c", 0.2197, 0.201, 0.3914], ["O", "8c", 0.2147, 0.4189, 0.25], ["O", "8c", 0.2191, 0.2035, 0.1078]], "relaxed_in": "r²SCAN", "starting_structure": "a measured one from the Crystallography Open Database", "slab": {"atoms": 108, "thickness_A": 19.8, "surface_cell": {"a": 7.28, "b": 10.34, "gamma": 90.0}}}, "ground_state": {"method": "r²SCAN", "program": "dft", "energy_above_hull_meV_per_atom": 7, "magnetic_order": "none"}, "notes_on_the_results": {"notes": ["Relaxing moves O atoms by up to 2.2 Å, so the values are of a face that has rearranged, and may no longer end as it was cut.", "A calculation of the band edges in HSE06 failed.", "Another cut of this face gives 1.15 J/m².", "The remaining notes are on the crystal's structure and ground state.", "The crystal lies 7 meV per atom above another structure of this formula, a measured one (COD 1534920) in space group P2_1/c."]}, "run_times": {"this_property": ["The learned potential PET-OMat, first guess at the structure, which DFT may not use (36 atoms): 12 s on 4 vCPUs (AMD EPYC).", "The learned potential PET-OMat, screening and relaxations of candidate slabs, 5 runs: from 3.5 min (at most 128 atoms, 1 face) to 13 min (at most 128 atoms, 11 faces) on 16 vCPUs (AMD EPYC), summing to 36 min.", "r²SCAN relaxation in a fixed cell, 12 runs (cell with vacuum): from 39 s (36 atoms, 9 k-points, 8 steps) to 3.9 min (144 atoms, 6 k-points, 9 steps) on 16 vCPUs (AMD EPYC), summing to 19 min.", "r²SCAN single point, 18 runs: from 17 s (36 atoms, 9 k-points, cell with vacuum) to 2.3 min (144 atoms, 6 k-points, cell with vacuum) on 16 vCPUs (AMD EPYC), summing to 13 min.", "r²SCAN single point, 6 runs: from 27 s (36 atoms, 3×3×3 k-mesh) to 47 s (36 atoms, 24 k-points) on 4 vCPUs (AMD EPYC), summing to 3.7 min.", "r²SCAN single point with band energies, 6 runs (cell with vacuum): from 80 s (72 atoms, 9 k-points, bands at 20 k-points) to 4.9 min (144 atoms, 6 k-points, bands at 14 k-points) on 16 vCPUs (AMD EPYC), summing to 14 min.", "r²SCAN single point with band energies, 2 runs (36 atoms, bands at 1 k-point): 23 s (16 k-points) and 27 s (18 k-points) on 4 vCPUs (AMD EPYC).", "HSE06 single point with band energies (36 atoms, 16 k-points, bands at 4 k-points): 90 s on 16 vCPUs (AMD EPYC).", "HSE06 single point, 5 runs (cell with vacuum): from 7.2 min (36 atoms, 4 k-points) to 90 min (72 atoms, 4 k-points) on 16 vCPUs (AMD EPYC), summing to 2.8 h.", "HSE06 single point, unfinished (72 atoms, 4 k-points, cell with vacuum): 5.6 h on 16 vCPUs (AMD EPYC).", "Together these used 156 vCPU-hours.", "These runs were for 6 cuts of its faces together."]}}